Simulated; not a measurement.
{"formula": "PbO", "space_group": "Pbcm", "property": "point defect", "of": {"defect": "Tl on Pb's site"}, "method": {"name": "DD-RSH-CAM supercell at one k-point, with the atoms held where r²SCAN+rVV10 left them after a search in PBEsol, and corrected for its size", "program": "VASP 6.6.1, with our DFT code for the band gap and the permittivities, and pydefect 0.10.1 for the correction", "known_error": "Four deep acceptors' levels were 0.4 to 1.2 eV deeper than measured."}, "notes": ["VASP then ran DD-RSH-CAM on four of the defect's structures and on the perfect cell, with the atoms held. Those are the states that were stable in r²SCAN or might become so, and the hybrid hasn't tested any other charge. The valence-band top is the perfect cell's highest level, moved by r²SCAN's step from its k-point to the true top, and the gap of 3.4 eV is DD-RSH-CAM's by our DFT code. These values leave out spin–orbit coupling, which narrows the ground state's gap by 0.12 eV. DD-RSH-CAM's share of exact exchange falls from 100% at short range to 16% at long range, which is the inverse of the crystal's electronic permittivity, and is half way between at 0.4 Å.", "Spin–orbit coupling is left out, and could move a level in the 6p shell of Tl by half an eV or more, though hardly one in its 6s shell.", "Only the nearest neighbours are listed, so longer bonds may be left out.", "In our tests on nine oxides of Zn, Cd or main-group metals, DD-RSH-CAM's gap was always wider than the measured one, by 0.7 eV on average. So this gap may be too wide, and levels may lie nearer one edge or both than is given.", "The remaining notes are on the crystal's structure and ground state.", "The crystal's relaxation began in space group Pca2_1 with 8 atoms in the primitive cell, and ended within 0.03 Å of the higher symmetry of space group Pbcm.", "The gap in r²SCAN+rVV10 is typically 20 to 30% too narrow, by our tests.", "With spin–orbit coupling a gap in r²SCAN+rVV10 is usually too narrow, so it needn't be nearer the real one than the gap without."], "caution": "Some of these results are doubtful; see the notes after them.", "structure": {"cell": {"a": 5.93, "b": 5.508, "c": 4.706}, "sites": [["Pb", "4d", 0.2298, 0.0109, 0.25], ["O", "4d", 0.1329, 0.407, 0.25]], "relaxed_in": "r²SCAN+rVV10", "starting_structure": "a calculated one from the Materials Project"}, "values": {"host_band_gap_eV": 3.38, "stable_charges": [1, -1], "further_charges_may_be_stable": true, "transition_levels": [{"charges": "+1/-1", "above_valence_band_eV": 1.33, "below_conduction_band_eV": 2.05}]}, "ground_state": {"method": "r²SCAN+rVV10", "program": "our DFT code", "energy_above_hull_meV_per_atom": 0, "magnetic_order": "none"}, "notes_on_the_results": {"notes": ["Charges from +1 to −1 were calculated, in a supercell of 64 atoms whose images lie 11.1 Å apart. There, at one mean-value k-point, away from Γ, VASP relaxed eight defect structures with PBEsol, and then, with r²SCAN+rVV10, the best at each charge that the defect held. A relaxation stops, often at its first step in the second functional, once it is predicted to gain under 4 meV more in the first or 8 meV in the second, and that gain is counted. One that runs out of steps may have up to 50 meV left. The size correction (after Kumagai and Oba) uses a static permittivity of 9 to over 200 by axis.", "As the Fermi level rises through the gap, the defect's charge goes from +1 to −1. (+1/−1) lies 1.33 eV above the valence-band top and 2.05 eV below the conduction-band bottom. It takes more than one electron at once, but there the charge 0 lies 0.07 eV higher, so near that a negative U isn't shown.", "Counting from the valence-band top, the study from r²SCAN+rVV10's energies, in HSE06's gap of 3.0 eV, has (+1/0) at 0.85 eV; (0/−1) at 0.94 eV. That puts (+1/0) 2.11 eV and (0/−1) 2.01 eV below HSE06's conduction-band bottom. That study's energy at a charge of 0 isn't plain r²SCAN's, whose self-interaction tends to spread a carrier. The trapped hole's energy is taken from its orbital, as calculated in the same structure without that carrier.", "At a charge of −1, it has 4 O at 2.49 to 2.63 Å, where Pb had 4 O at 2.23 to 2.46 Å. At a charge of +1, it has 4 O at 2.14 to 2.20 Å, where Pb had 4 O at 2.23 to 2.46 Å, and lies 0.4 Å off the site.", "At a charge of 0, DD-RSH-CAM leaves a force of 0.7 eV/Å, net of any in the perfect cell, on an atom of a localised state that misses being stable by 0.07 eV, so that state might gain up to some tenths of an eV by relaxing. With self-interaction taken out, the study in r²SCAN traps a hole 0.94 eV from the valence-band top, at a charge of 0. Methods can differ by half an eV or more on such a carrier, even on one structure."]}, "run_times": {"this_property": ["Our DFT code, r²SCAN DFPT permittivity and Born charges with their ground state (8 atoms, 96 k-points, further k-points of its own for the field's response): 15 s on 16 vCPUs (AMD EPYC).", "Our DFT code, RPA@r²SCAN dielectric matrix at one q-point with its ground state (8 atoms, 4 k-points, 641 empty bands, 150 eV screening cutoff): 17 s on 16 vCPUs (AMD EPYC).", "Our DFT code, DD-RSH-CAM single point (8 atoms, 64 k-points): 37 s on 16 vCPUs (AMD EPYC).", "Our DFT code, DD-RSH-CAM's screened stand-in single point with band energies (8 atoms, 64 k-points, bands at 5 k-points): 62 s on 16 vCPUs (AMD EPYC).", "Our DFT code, r²SCAN single point, 2 runs (8 atoms): 5 s (72 k-points) and 8 s (240 k-points) on 4 vCPUs (AMD EPYC 9R45).", "Our DFT code, r²SCAN single point with band energies, 4 runs (8 atoms): from 6 s (72 k-points, bands at 15 k-points) to 11 s (72 k-points, bands at 91 k-points) on 4 vCPUs, summing to 37 s.", "Our DFT code, r²SCAN single point with band energies (8 atoms, 72 k-points, bands at 49 k-points): 4 s on 16 vCPUs (AMD EPYC).", "Our DFT code, HSE06 single point with band energies (8 atoms, 64 k-points, bands at 5 k-points): 53 s on 16 vCPUs (AMD EPYC).", "Our DFT code, r²SCAN DFPT Γ-point phonons, permittivity and Born charges with their ground state (8 atoms, 96 k-points, further k-points of its own for the field's response): 1.8 min on 4 vCPUs (Intel Xeon Platinum 8375C).", "Our DFT code, r²SCAN DFPT Γ-point phonons with their ground state (8 atoms, 384 k-points): 72 s on 4 vCPUs (AMD EPYC 9R45).", "pydefect, finite-size charge corrections, 16 runs: 2 to 4 s each on 4 vCPUs, summing to 55 s.", "Its runs, timed or not, include those on the perfect crystal, and the semilocal search for the defect's structures."]}}